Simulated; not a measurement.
{"subject": "Diffusion of one Mo adatom on one layer of pseudomorphic Al on Cu(111)", "series": ["Adatoms on one layer of pseudomorphic Al on Cu(111), in which the adatom changes", "Mo adatoms on Cu(111), with a pseudomorphic cap beneath them, in which the cap changes"], "substrate": "The cell has Al₁₆Cu₄₈ and one adatom, in 10.07 × 10.07 Å at 60°, and is 21.7 Å high. It was cut from the fcc crystal (a = 3.561 Å in r²SCAN+rVV10), with close-packed rows along x, and its lowest 32 atoms are held. The added element's arrangement is a chosen model, begun on the sites that continue the metal's own stacking, and wasn't compared with others, such as mixed, clustered or misfitted ones. The clean slab was relaxed in each semilocal method, also from one random shake, which found nothing lower by over 0.02 eV. No other reconstruction was tried, whatever the real face does.", "method": {"r²SCAN+rVV10": "Plane-wave PAW in the DFT code, with a cutoff of 450 eV (the middle of a smooth one), 3 × 3 k-points centred on Γ, Gaussian smearing of 0.15 eV extrapolated to zero, and a dipole correction. Spin is collinear, with a free moment. Each site and saddle is converged to 0.03 eV/Å on DFT's own forces, and each saddle's DFT curvature along its path is negative or nearly zero, unless a doubt says otherwise. Forces had an SCF tolerance of 1e-6 eV an atom, which is looser than the default. Each energy had the default, and the program's search for lower electronic states.", "PBEsol": "Converged in the same way at its own lattice constant (+0.1%), with a cutoff of 420 eV. Its points began at r²SCAN+rVV10's, and it had no search of its own for other sites or paths.", "RPBE": "Converged in the same way at its own lattice constant (+3.2%), with a cutoff of 420 eV. Its points began at r²SCAN+rVV10's, and it had no search of its own for other sites or paths.", "search": "The learned potential PET-MAD-S v1.6.0, corrected to this case's 6 r²SCAN+rVV10 points, proposed the structures. From 6 unlike places it found 1 site and traced 1 path between sites. Exchange with the surface's atoms isn't covered. Every energy here is DFT's, but which sites a saddle joins, and the stability of each point in other directions, rest on that corrected potential.", "left_out": "The energies have no zero-point or thermal part, and no spin–orbit coupling. The cell is neutral, and the surface has no defects but those named."}, "known_errors": ["No measurement on a strained, capped, alloyed or partly covered metal was compared. Against 87 measured barriers on flat faces, mostly of metals, r²SCAN+rVV10's median error is 26% (0.08 eV), more often too high than too low, which misses our mark of 20%. Between cases that share an adatom or a substrate and differ by over 0.1 eV, it has the right order in 169 of 186 pairs, with a mean error of 47% of the mean difference. The measurements have errors too, and those of different laboratories sometimes differ severalfold. On the 67 that all three have, the median errors are 25% in r²SCAN+rVV10, 26% in PBEsol and 19% in RPBE.", "Against 26 measured adsorption energies of metal atoms, nearly all on metals, r²SCAN+rVV10's median error is 26% (0.53 eV; always guessing the measured median gives 15%), and it binds too strongly in 21. That misses our mark of 10%.", "A harder search from other starts, begun on another potential, was made for 24 random cases of this sort. It changed none of 31 barriers by over 0.03 eV, and 2 more had a value in only one of the searches. Rearranged structures are only met by chance, and it met one over 0.1 eV below the usual search's lowest in 1 of those cases. In one its lowest site was 1.6 eV (20%) higher.", "In 15 random cases on flat metals, two more layers with a finer k-mesh and more vacuum changed barriers by a mean of 0.01 eV (2% of their mean size) and at most 0.03 eV, and adsorption energies by a mean of 0.04 eV (1% or less of their mean size) and at most 0.14 eV. In 1 case the larger cell gave no barrier. In one more the two cells' lowest sites were unlike structures, 2.8 eV apart.", "In 11 random cases on flat metals, a wider cell changed barriers by a mean of 0.01 eV (3% of their mean size) and at most 0.07 eV, and adsorption energies by a mean of 0.04 eV (1% of their mean size) and at most 0.11 eV. In one more the two cells' lowest sites were unlike structures, 1.1 eV apart."], "meanings": "An adsorption energy is from the clean slab and the free atom, and is negative where the atom binds. A barrier for hopping is the highest saddle on the lowest route that was found from the adatom's lowest site to a copy of it, less that site's energy. A structure counts as rearranged, and not as a site, if an atom of the slab has left its place, or if the adatom lies over 2 Å below where it would touch the slab from above (by covalent radii).", "doubts": ["Some of these results are doubtful; see the notes after them."], "energies_eV": {"adsorption energy": {"r²SCAN+rVV10": -3.567, "PBEsol": -4.827, "RPBE": -3.189}, "adsorption energy in the rearranged structure": {"r²SCAN+rVV10": -5.867}}, "not_found": ["r²SCAN+rVV10 has no barrier for hopping in the easiest direction, as the paths that were tried lead down into a rearranged structure."], "agreement_between_methods": ["The adsorption energy spans 1.638 eV among these 3 methods, or 42% of their mean size.", "They agree on the sign of each energy that more than one of them gives."], "sites_and_saddles_in_r²SCAN+rVV10": {"lowest site": {"nearest_neighbours_A": "3 Al at 2.52, 3 Al at 2.76", "height_over_the_clean_slab's_outermost_atom_A": 1.82, "most_displaced_atom_of_the_slab": "Al, by 1.22 Å, with its neighbours 2 Al at 2.74, 1 Mo at 2.76, 2 Al at 2.77 Å", "adatom's_Hirshfeld_moment_muB": 1.23, "cell's_moment_muB": 1.52, "change_in_the_work_function_eV": -0.13, "atoms_around_the_adatom_A": "Mo 0.00 0.00 0.00; Al 0.00 1.46 -2.05; Al -1.27 -0.73 -2.05; Al 1.27 -0.73 -2.05; Al -2.33 1.35 -0.62; Al 0.00 -2.69 -0.62; Al 2.33 1.35 -0.62"}, "rearranged structure": {"energy_over_the_lowest_site_eV": -2.3, "nearest_neighbours_A": "1 Al at 2.48, 1 Al at 2.54, 1 Al at 2.57, 1 Al at 2.59, 1 Al at 2.60, 1 Al at 2.65, 1 Al at 2.68", "height_over_the_clean_slab's_outermost_atom_A": 1.74, "most_displaced_atom_of_the_slab": "Al, by 2.12 Å, with its neighbours 1 Al at 2.53, 1 Mo at 2.57 Å", "adatom's_Hirshfeld_moment_muB": 0.0, "change_in_the_work_function_eV": 0.24, "atoms_around_the_adatom_A": "Mo 0.00 0.00 0.00; Al 1.31 0.27 -2.09; Al -2.54 0.03 -0.04; Al 2.55 0.01 0.38; Al 1.16 2.30 -0.28; Al 1.23 -2.22 -0.60; Al -1.15 1.64 -1.74; Al -1.12 -1.75 -1.69"}}, "clean_surface": {"work_function_eV": {"r²SCAN+rVV10": 4.05, "PBEsol": 4.02, "RPBE": 3.93}}, "free_atom": {"moment_muB": {"r²SCAN+rVV10": 6.0, "PBEsol": 6.0, "RPBE": 6.0}}, "notes_on_the_results": {"doubts": ["The search met a structure in which the atom has gone beneath the surface, or displaced or reacted with its atoms, and which is 2.30 eV lower in r²SCAN+rVV10. So any barriers are those of a metastable adatom, and the barrier to that structure, which wasn't calculated, may be lower.", "At the lowest site one of the slab's atoms has moved by 1.2 Å, so the adatom is partly embedded or the surface has buckled under it.", "The methods give the adatom unlike spins at its lowest site, with 1.2 μB in r²SCAN+rVV10, 0.0 μB in PBEsol and 0.0 μB in RPBE."]}, "run_times": ["r²SCAN+rVV10 relaxation of a bulk metal in the DFT code (1 atoms): 8 s on 8 vCPUs (AMD EPYC).", "r²SCAN+rVV10 relaxation of a clean slab (64 atoms): 311 s on 16 vCPUs (AMD EPYC).", "search for sites and paths on the learned potential PET-MAD-S v1.6.0 (65 atoms): 153 s on 8 vCPUs (Intel Xeon).", "r²SCAN+rVV10 single points that steer the search in the DFT code (65 atoms): 740 s on 16 vCPUs (Intel Xeon).", "search for sites and paths on the learned potential PET-MAD-S v1.6.0, corrected to the DFT points so far, 2 runs (65 atoms): 303 to 333 s each on 8 vCPUs (AMD EPYC, Intel Xeon).", "r²SCAN+rVV10 points that settle a minimum, and its search for lower states, in the DFT code, 2 runs (65 atoms): 255 to 1,218 s each on 16 vCPUs (AMD EPYC, Intel Xeon).", "r²SCAN+rVV10 single point of a clean slab, with the search for lower states, in the DFT code (64 atoms): 266 s on 16 vCPUs (AMD EPYC).", "r²SCAN+rVV10 states of a free atom in the DFT code (1 atoms): 25 s on 8 vCPUs (AMD EPYC).", "PBEsol relaxation of a bulk metal in the DFT code (1 atoms): 7 s on 8 vCPUs (AMD EPYC).", "PBEsol relaxation of a clean slab, 2 runs (64 atoms): 12 to 119 s each on 16 vCPUs (AMD EPYC).", "PBEsol single point of a clean slab, with the search for lower states, in the DFT code (64 atoms): 145 s on 16 vCPUs (AMD EPYC).", "PBEsol states of a free atom in the DFT code (1 atoms): 10 s on 8 vCPUs (AMD EPYC).", "PBEsol points that settle a minimum, and its search for lower states, in the DFT code (65 atoms): 611 s on 16 vCPUs (Intel Xeon).", "RPBE relaxation of a bulk metal in the DFT code (1 atoms): 6 s on 8 vCPUs (AMD EPYC).", "RPBE relaxation of a clean slab, 2 runs (64 atoms): 14 to 132 s each on 16 vCPUs (AMD EPYC).", "RPBE single point of a clean slab, with the search for lower states, in the DFT code (64 atoms): 143 s on 16 vCPUs (AMD EPYC).", "RPBE states of a free atom in the DFT code (1 atoms): 9 s on 8 vCPUs (AMD EPYC).", "RPBE points that settle a minimum, and its search for lower states, in the DFT code (65 atoms): 577 s on 16 vCPUs (AMD EPYC)."]}